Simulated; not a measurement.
{"formula": "Bi2CrPaO6", "space_group": "P1", "property": "refractive index and optical absorption", "method": {"name": "r²SCAN+U by independent particles, moved to HSE06's gap, without excitons, local fields, phonons or spin–orbit coupling", "program": "dft", "known_error": "We have no test on magnets, and in our tests on 54 other crystals with direct gaps over 1.2 eV, it missed the refractive index measured below the gap by 3% on average."}, "notes": ["The onsets share the error of HSE06's gap. In our tests on 44 magnetic insulators of 3d metals, HSE06 missed the measured gap, mostly an edge of absorption, by 0.7 eV on average, and was usually too wide.", "The remaining notes are on the crystal's structure and ground state.", "Few compounds of Pa have been made, so a missing competing phase is likelier than usual.", "In our tests on oxides, the gap in r²SCAN with a U missed measured ones by 0.5 eV on average, and was about as often too wide as too narrow.", "With spin–orbit coupling a gap in r²SCAN+U is usually too narrow, so it needn't be nearer the real one than the gap without.", "r²SCAN+U can choose the wrong magnetic order, or give one to a crystal that really has none."], "caution": "Some of these results are doubtful; see the notes after them.", "values": {"refractive_index_at_long_wavelengths": 2.37, "electronic_permittivity": 5.62, "refractive_index_at_589_nm": 2.62, "refractive_index_at_589_nm_by_polarisation": {"at 34° from b": 2.39, "at 23° from a": 2.51, "at 36° from c": 2.93}, "birefringence_at_long_wavelengths": 0.299, "birefringence_at_589_nm": 0.547, "abbe_number": null, "onset_of_direct_absorption_at_1_per_μm_eV": 2.25, "onset_above_band_gap_eV": 0.18, "onset_of_direct_absorption_at_10_per_μm_eV": 2.74, "direct_absorption_at_589_nm_per_μm": 0, "efficiency_of_an_ideal_solar_cell_0.5_μm_thick_by_direct_absorption_percent": 15.9}, "structure": {"cell": {"a": 5.655, "b": 5.259, "c": 6.576, "alpha": 73.33, "beta": 63.93, "gamma": 84.19}, "sites": [["Bi", "1a", 0, 0, 0], ["Bi", "1a", 0.4276, 0.4519, 0.1996], ["Cr", "1a", 0.176, 0.5734, 0.6332], ["Pa", "1a", 0.6767, 0.0642, 0.6268], ["O", "1a", 0.3598, 0.8441, 0.664], ["O", "1a", 0.3388, 0.2925, 0.8045], ["O", "1a", 0.6387, 0.8152, 0.9818], ["O", "1a", 0.7678, 0.2632, 0.2346], ["O", "1a", 0.924, 0.2756, 0.7235], ["O", "1a", 0.9836, 0.8321, 0.479]], "relaxed_in": "r²SCAN+U (U = 1 eV on Cr)", "starting_structure": "a calculated one from the Alexandria database"}, "ground_state": {"method": "r²SCAN+U", "program": "dft", "energy_above_hull_meV_per_atom": 290, "magnetic_order": "antiferromagnetic"}, "notes_on_the_results": {"notes": ["Every transition is moved up by 0.58 eV, which makes the least direct gap 2.11 eV, as in HSE06. The band gap in HSE06 is 2.07 eV, and without phonons nothing is absorbed between the two.", "The transition across r²SCAN+U's least direct gap is forbidden or nearly so: its Kane energy 2|p|²/m is under 0.01 eV. No transition at that point up to 3.0 eV higher has a mean Kane energy of 1 eV.", "Some polarisation reaches 1 per μm at 2.22 eV, and at 2.33 eV all of them do, a spread of 0.11 eV. The first polarisation lies at 38° from c and the last at 36° from b, 89° apart.", "Up to 9 eV, the mean ε₂, smoothed by 0.1 eV, has peaks of 4.5 at 3.1 eV and 6.3 at 7.1 eV.", "The mean index rises by 0.2558 from 656 to 486 nm, for an Abbe number of 6.3, which doesn't count, since the crystal absorbs at or near those wavelengths.", "Sunlight (AM1.5G) offers 13.1 mA/cm² above the band gap of 2.07 eV, of which a film 500 nm thick on a mirror, with no reflection at its front, absorbs 9.8. With only the radiative loss of a perfect absorber with that gap, a film's efficiency would be 15.9%.", "In a magnet one shift for all transitions is crude, and those within an ion's own shell, which colour many such crystals, are missing. If p, d or f levels of Bi and Pa form a band edge, spin–orbit coupling mixes them, which can brighten a weak or forbidden transition, though not one that parity forbids, and can shrink the spread between polarisations. r²SCAN+U misplaces the f levels of Pa, so the transitions from or to them are unreliable.", "Spin–orbit coupling, which is left out, narrows the band gap by an estimated 0.30 eV, and may move the onsets by as much. The absorption at 589 nm could then be much stronger.", "The remaining notes are on the crystal's structure and ground state.", "The crystal's relaxation moved far from the starting structure."]}, "run_times": {"this_property": ["HSE06 single point with band energies (20 atoms, 24 k-points, bands at 6 k-points, spin-polarised): 15 min on 16 vCPUs (Intel Xeon).", "r²SCAN+U single point with independent-particle optics, 2 runs (20 atoms, 144 k-points, spin-polarised): 3.3 min (1 k-point for the optics, 65 empty bands) and 20 min (102 empty bands, k·p interpolation between the k-points) on 16 vCPUs (Intel Xeon).", "Together these used 10 vCPU-hours."]}}